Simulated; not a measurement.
{"formula": "B", "space_group": "R-3m", "property": "point defect", "of": {"defect": "Si on B's site", "site": ["B", "18h", 0.1371, 0.8629, 0.1424]}, "method": {"name": "r²SCAN supercell at one k-point, searched from several starting structures in PBEsol, corrected for its size, and set against HSE06's band edges", "program": "VASP 6.6.1, with our DFT code for the band edges and the permittivity, and pydefect 0.10.1 for the correction", "known_error": "Twenty donors' levels were 0.15 eV from measured ones on average, but the seven deeper than 0.1 eV were 0.4 off and the worst 1.4; formation energies were 0.5 eV off for Schottky and Frenkel pairs, nearly all in halides, and a like calculation of neutral oxygen vacancies was 0.8 eV off."}, "notes": ["Only the nearest neighbours are listed, so longer bonds may be left out.", "The remaining notes are on the crystal's structure and ground state.", "The gap in r²SCAN is typically 20 to 30% too narrow, by our tests."], "caution": "The crystal's structure or ground state is in some doubt; see the notes after the results.", "values": {"host_band_gap_eV": 2.1, "stable_charges": [1, 0, -1], "transition_levels": [{"charges": "+1/0", "above_valence_band_eV": 1.11, "below_conduction_band_eV": 0.99}, {"charges": "0/-1", "above_valence_band_eV": 1.69, "below_conduction_band_eV": 0.42}], "formation_energy_with_fermi_level_at_valence_band_top_eV": {"+1": 1.48, "0": 2.59, "-1": 4.28}, "formation_energy_with_fermi_level_in_mid_gap_eV": 2.53, "growth_for_these_energies": {"favours_the_defect": "most", "chemical_potentials_from_elements_at_0_K_eV": {"Si": -0.17, "B": 0.0}, "in_equilibrium_with": ["solid SiB₃ from the Materials Project"]}, "unpaired_electrons": {"+1": 0, "0": 1, "-1": 0}, "capture_of_a_carrier": {"charge_before": 0, "captures": "hole", "zero_phonon_line_eV": 1.12, "relaxation_energy_eV": 0.53, "mean_phonon_energy_meV": 70, "huang_rhys_factor": 7.6, "classical_barrier_to_nonradiative_capture_eV": 0.16, "emission_peak_if_radiative_eV": 0.58, "emission_width_at_300_K_eV": 0.48}}, "structure": {"cell": {"a": 4.899, "c": 12.514}, "sites": [["B", "18h", 0.1185, 0.8815, 0.3914], ["B", "18h", 0.1371, 0.8629, 0.1424]], "relaxed_in": "r²SCAN", "starting_structure": "a measured one from the Crystallography Open Database"}, "ground_state": {"method": "r²SCAN", "program": "our DFT code", "energy_above_hull_meV_per_atom": 0, "magnetic_order": "none"}, "notes_on_the_results": {"notes": ["Charges from +1 to −1 were calculated, in a supercell of 96 atoms whose images lie 9.8 Å apart. There, at one mean-value k-point, away from Γ, VASP relaxed ten defect structures with PBEsol, and then, with r²SCAN, the best at each charge that the defect held. A relaxation stops, often at its first step in the second functional, once it is predicted to gain under 4 meV more in the first or 8 meV in the second, and that gain is counted. One that runs out of steps may have up to 50 meV left. The size correction (after Kumagai and Oba) uses a static permittivity of 7.4 to 10.1 by axis. Of two sites it is on the one that is lowest at a charge of +1, by 0.62 eV in PBEsol. Its other charges were started only there, and on another site its levels may differ.", "Aligned by the mean electrostatic potential, HSE06's valence-band top lies 0.36 eV below r²SCAN's, and its conduction-band bottom 0.14 eV above r²SCAN's, whose gap is 1.61 eV with the supercell's settings. Unless it is said below, a deep level stays put while those edges move, so its depth changes by that edge's shift.", "At a charge of +1, it has 7 B at 1.97 to 2.02 Å, where B had 7 B at 1.77 to 2.01 Å. At a charge of 0, with one unpaired electron and 48% of the atoms' spin on two B, it has 7 B at 1.94 to 2.05 Å, where B had 7 B at 1.77 to 2.01 Å, and lies 0.3 Å off the site. At a charge of −1, it has 7 B at 1.90 to 2.10 Å, where B had 7 B at 1.77 to 2.01 Å, and lies 0.4 Å off the site.", "At a charge of 0 the defect can capture a hole from the valence-band top, which frees 1.12 eV. The atoms then move, by 1.5 amu^½ Å in mass-weighted distance, and give 0.53 eV to phonons, so the emission peaks at 0.58 eV. By the forces that set off that motion, the phonons' mean energy is 70 meV, and so the Huang–Rhys factor is 7.6. That makes the band 0.45 eV wide at half its height in the cold, and 0.48 eV at 300 K. The two states' parabolas cross 0.16 eV up, which is the classical barrier to capture without light. Any error in HSE06's gap passes into these energies. Stiff modes rule the phonons' mean energy, so the Huang–Rhys factor is a lower bound. In our tests in GaN, this method's emission peaks were 0.15 to 0.9 eV too low.", "The remaining notes are on the crystal's structure and ground state.", "Learned potentials relaxed some other structures of this formula and put them higher, and DFT didn't calculate them, so one may still be lower."]}, "run_times": {"this_property": ["Our DFT code, r²SCAN single point (12 atoms, 5×5×5 k-mesh): 3 s on 4 vCPUs (AMD EPYC).", "Our DFT code, HSE06 single point with band energies (12 atoms, 5×5×5 k-mesh, bands at 5 k-points): 15 s on 16 vCPUs (AMD EPYC).", "Our DFT code, r²SCAN single point with band energies (12 atoms, 6×6×6 k-mesh, bands at 4 k-points): 8 s on 4 vCPUs (Intel Xeon).", "Our DFT code, r²SCAN DFPT Γ-point phonons, permittivity and Born charges with their ground state (12 atoms, 6×6×6 k-mesh, 6×6×6 k-mesh for the density and further k-points of its own for the field's response): 7 s on 16 vCPUs (AMD EPYC).", "pydefect, finite-size charge corrections, 11 runs: 2 to 3 s each on 4 vCPUs, summing to 24 s.", "Its runs, timed or not, include those on the perfect crystal, and any on an element, but not those behind its hull of competing phases."]}}